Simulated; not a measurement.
{"formula": "Pb2SmAl3O8", "space_group": "Pn-3m", "property": "point defect", "of": {"defect": "Pb vacancy"}, "method": {"name": "r²SCAN supercell at one k-point, searched from several starting structures in PBEsol, corrected for its size, and set against HSE06's band edges", "program": "VASP 6.6.1, with our DFT code for the band edges and the permittivity, and pydefect 0.10.1 for the correction"}, "notes": ["Each charge's spin was chosen at a k-point that splits degenerate levels, and in PBEsol unless another came close there, so a higher one may be the true one. Only the nearest neighbours are listed, so longer bonds may be left out.", "The remaining notes are on the crystal's structure and ground state.", "Sm is calculated as trivalent, with its 4f electrons held in the core, so their moment and levels are left out. Its PAW file is pslibrary's, regenerated with an added f projector that was set by agreement with VASP.", "Sm's empty 4f level may really lie below the conduction band, and narrow the gap.", "The gap in r²SCAN is usually too narrow, unless a real 4f level lies inside it.", "With spin–orbit coupling a gap in r²SCAN is usually too narrow, so it needn't be nearer the real one than the gap without.", "The ground state's values with spin–orbit coupling are our DFT code's without it, plus the changes that VASP finds in r²SCAN, since our DFT code can't add it with our PAW files that hold 4f electrons in the core."], "caution": "Some of these results are doubtful; see the notes after them.", "values": {"stable_charges": null, "transition_levels": null, "formation_energy_with_fermi_level_at_valence_band_top_eV": null, "formation_energy_with_fermi_level_in_mid_gap_eV": null}, "structure": {"origin_choice": 2, "cell": {"a": 9.506}, "sites": [["Pb", "8e", 0.3832, 0.3832, 0.3832], ["Sm", "4b", 0, 0, 0], ["Al", "12f", 0.5, 0.25, 0.75], ["O", "8e", 0.1404, 0.1404, 0.1404], ["O", "24k", 0.0928, 0.0928, 0.7642]], "relaxed_in": "r²SCAN", "starting_structure": "a measured one from the Crystallography Open Database"}, "ground_state": {"method": "r²SCAN", "program": "our DFT code", "energy_above_hull_meV_per_atom": 18, "magnetic_order_without_4f_moments": "none"}, "notes_on_the_results": {"notes": ["Charges from +4 to −2 were calculated, in a supercell of 56 atoms whose images lie 9.5 Å apart. There, at one mean-value k-point, away from Γ, VASP relaxed 29 defect structures with PBEsol, and then, with r²SCAN, the best at each charge that the defect held. A relaxation stops, often at its first step in the second functional, once it is predicted to gain under 4 meV more in the first or 8 meV in the second, and that gain is counted. One that runs out of steps may have up to 50 meV left. The size correction (after Kumagai and Oba) uses a static permittivity of 14.6.", "The band edges are HSE06's, by our DFT code, 4.1 eV apart. Aligned by the mean electrostatic potential, HSE06's valence-band top lies 0.47 eV below r²SCAN's, and its conduction-band bottom 0.24 eV above r²SCAN's, whose gap is 3.37 eV with the supercell's settings. These values leave out spin–orbit coupling, which narrows the ground state's gap by 0.46 eV. The 4f electrons of Sm are held in the core, so any band edge, level or trapping that they would bring is left out. Unless it is said below, a deep level stays put while those edges move, so its depth changes by that edge's shift.", "The defect's levels aren't settled, since at a charge of +4 and +3 the whole cell rearranged. Started from the same rearrangement, the perfect supercell falls by 0.14 eV in PBEsol, so at the search's rough settings the crystal itself isn't stable.", "The study goes on without counting those runs of the defect, so none of the numbers below is settled. That leaves no calculated state at a charge of +4 and +3, though one there may be stable. It may lie far lower, so any formation energy below may be far too high, and any charge beyond those that were calculated is a guess. Started from the distortion around one of the defect's states, the perfect supercell falls by 0.14 eV in PBEsol, and each state's energy may hold a gain of that kind. As the Fermi level rises through the gap, the defect's charge goes from +2 to +1, then −1, then −2. (+2/+1) lies 0.96 eV above the valence-band top and 3.12 eV below the conduction-band bottom. (+1/−1) isn't settled: it comes out 1.00 eV above the valence-band top and 3.07 eV below the conduction-band bottom, but would move towards the trapped hole's level by as much as that one is too deep, divided by its change of charge. The crossing (+1/−2) doesn't depend on that, and lies 1.21 eV above the valence-band top. (−1/−2) lies 1.64 eV above the valence-band top and 2.43 eV below the conduction-band bottom: its hole traps itself on and around one Pb (one with 3 O neighbours). That comes from the closed shell's own orbital, counted from the band edge, which avoids the self-interaction that spreads such a carrier. This level moves with that edge, so HSE06's shift is no part of its depth. In our tests a carrier that spreads this far over its neighbours came out 0.2 to 0.3 eV too deep in a cell of the usual size.", "At a charge of −2, its 3 nearest O (at first 2.33 Å away) move about 0.3 Å outwards. At a charge of +1, with one unpaired electron and 91% of the atoms' spin on two O, one O atom nearby moves 2.5 Å, and then has 1 O at 1.35 Å. At a charge of +2, with two unpaired electrons and 95% of the atoms' spin on two O, one O atom nearby moves 1.8 Å towards the site, and then has 1 O at 1.23 Å, while one other O atom moves 1.0 Å towards the site. At a charge of −1 the defect has the trapped hole. 31% of its orbital is on one Pb, with 50% in all on three O nearby. The Pb's 3 bonds to O, of 2.22 to 2.35 Å, shorten by between 0.09 and 0.13 Å.", "Formation energy, not settled: 1.56 eV with the Fermi level in mid-gap (1.04 eV at the valence-band top and −2.52 eV at the conduction-band bottom), under the conditions of growth that favour the defect most, with a chemical potential, counted from the element at 0 K, of −1.40 eV for Pb, in equilibrium with O₂ gas at 1000 K and 1 bar and solid PbO from the Materials Project. Under the conditions that favour it least, it costs 1.40 eV more. Where the energy is below zero, the defect would form until it had moved the Fermi level. These energies put the crystal 18 meV per atom above its competing phases of other formulas, which is within the functional's error, so it is taken as level with them, which narrows the chemical potentials' range or fixes them.", "At a charge of −1 the defect can capture an electron from the conduction-band bottom, which frees 2.43 eV. Its luminescence isn't settled, since its levels aren't, so these numbers are only for information. The atoms then move, by 3.4 amu^½ Å in mass-weighted distance, and give 0.72 eV to phonons, so the emission peaks at 1.72 eV. Of that relaxation, 0.28 eV is the correction for the cell's size, mostly for the ions' polarisation beyond it. The motion and its forces are only those within the cell. By the forces that set off that motion, the phonons' mean energy is 55 meV, and so the Huang–Rhys factor is 13. That makes the band 0.47 eV wide at half its height in the cold, and 0.53 eV at 300 K. The two states' parabolas cross 1.0 eV up, which is the classical barrier to capture without light. Any error in HSE06's gap passes into these energies.", "At a charge of +4, +3, +2, +1 and 0 at least one starting structure didn't settle, or rearranged the whole cell, and is left out. At a charge of 0 or above, the vacancy's holes can bond the anions around it in many ways. So further starting structures brought those anions together, or moved one towards the empty site. The most promising new structures, if any, were also relaxed in r²SCAN, and count where it finds them clearly lower. A still lower one isn't ruled out.", "These further numbers aren't settled. States at a charge of +4 and +3 aren't counted, since the whole cell rearranged. If they are counted, then by r²SCAN's own states, at +4, +3, +2, +1, 0, −1 and −2, without the trapped one, (+3/+2) lies 0.95 eV above the valence-band top, and the uncounted state at a charge of +4 misses being stable by 0.76 eV. A rearranged cell's energy may include the 0.14 eV that the perfect supercell gains too.", "The remaining notes are on the crystal's structure and ground state.", "The ground state's band edges weren't searched for again with spin–orbit coupling, so its gap with that may be too wide."], "on_the_method": {"known_error": "This sort of defect wasn't checked systematically, but donors' levels deeper than 0.1 eV were 0.4 eV from measured ones on average, and anion vacancies' 0.6 eV; formation energies were 0.5 eV off for Schottky and Frenkel pairs, nearly all in halides, and a like calculation of neutral oxygen vacancies was 0.8 eV off."}}, "run_times": {"this_property": ["Our DFT code, r²SCAN single point (56 atoms, 3×3×3 k-mesh): 30 s on 4 vCPUs (Intel Xeon).", "Our DFT code, HSE06 single point with band energies (56 atoms, 2×2×2 k-mesh, bands at 1 k-point): 3.1 min on 32 vCPUs (Intel Xeon).", "Our DFT code, r²SCAN single point with band energies (56 atoms, 3×3×3 k-mesh, bands at 4 k-points): 13 s on 16 vCPUs (Intel Xeon).", "Our DFT code, r²SCAN DFPT Γ-point phonons, permittivity and Born charges with their ground state (56 atoms, 3×3×3 k-mesh): 25 min on 16 vCPUs (AMD EPYC).", "pydefect, finite-size charge corrections, 36 runs: 2 to 5 s each on 4 vCPUs (AMD EPYC), summing to 94 s.", "Its runs, timed or not, include those on the perfect crystal, and any on an element, but not those behind its hull of competing phases."]}}